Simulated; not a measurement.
{"formula": "NiMoO4", "space_group": "P2/c", "property": "a calculation that gave no result", "of": {"calculation": "a search for hops in a learned potential", "settings": {"ion": "O", "by": "interstitial"}}, "method": {"name": "a search for hops in a learned potential, for the crystal as relaxed in r²SCAN+U (U = 2.4 eV on Ni and 2.7 eV on Mo)", "program": "UPET 0.3.1, and the DFT code"}, "notes": ["The remaining notes are on the crystal's structure and ground state.", "In our tests on oxides of divalent Mn or Ni, the gap in r²SCAN with a U was mostly too narrow, by up to 1.8 eV.", "r²SCAN+U can choose the wrong magnetic order, or give one to a crystal that really has none."], "structure": {"cell": {"a": 4.603, "b": 5.687, "c": 4.871, "beta": 90.77}, "sites": [["Ni", "2e", 0, 0.1611, 0.25], ["Mo", "2f", 0.5, 0.6862, 0.25], ["O", "4g", 0.2425, 0.122, 0.9056], ["O", "4g", 0.2798, 0.3922, 0.4341]], "relaxed_in": "r²SCAN+U (U = 2.4 eV on Ni and 2.7 eV on Mo)", "starting_structure": "a calculated one from the Materials Project"}, "ground_state": {"method": "r²SCAN+U", "program": "dft", "energy_above_hull_meV_per_atom": 0, "magnetic_order": "antiferromagnetic"}, "notes_on_the_results": {"notes": ["No barrier is given for interstitial O, since the search in the learned potential failed to reach the saddle of a hop that may decide the barrier. So DFT had no sound path to calculate. The search ran in the learned potential PET-OMat, in a supercell of 96 atoms that repeats every 10.8 Å, with the crystal's lattice held. The interstitial and its saddles were then relaxed again in a cell of 288 atoms (13.3 Å), whose energies are given. The potential has no notion of charge. The interstitial can rest in several forms. Form A is at (0.17, 0.24, 0.94), with 1 Ni at 1.93 Å, 1 Mo at 1.96 Å and 1 O at 1.44 Å. Form B, which is 0.19 eV higher, is at (0.18, 0.54, 0.05), with 1 Mo at 1.99 Å and 1 O at 1.44 Å. Form C, which is 0.27 eV higher, is at (0.31, 0.26, 0.38), with 1 Ni at 1.91 Å, 1 Mo at 2.05 Å and 1 O at 1.43 Å. Form D, which is 0.27 eV higher, is at (0.34, 0.14, 0.04), with 1 Mo at 1.99 Å, 1 Ni at 2.01 Å and 1 O at 1.43 Å. Energies are counted from the interstitial's lowest form. The interstitial's lowest hops are one from form B to form C, in which 2 atoms move together, by 0.84 and 0.84 Å, with its saddle at 0.27 eV; one from form C to form D, in which 2 atoms move together, by 2.17 and 0.80 Å, at 0.29 eV; one from form A to form D, of 0.80 Å, at 0.34 eV; one from form B to form C, in which 2 atoms move together, by 2.07 and 0.84 Å, at 0.77 eV; one from form B to form C, in which 2 atoms move together, by 2.56 and 0.84 Å, at 0.95 eV. Of 40 candidate hops, 11 were followed to a saddle. As the potential relaxes them, without DFT, the hops that it followed to a saddle cross the crystal along c at 0.77 eV, which is at best an upper limit. That figure doesn't count as a value. Halfway along, and roughly relaxed by the potential in the smaller cell, 3 hops whose saddles weren't reached lie at 0.28 eV, 0.34 eV and 0.90 eV. The search broke down there, so that is no result. Their bands had their highest images at 7.40 eV, 9.22 eV and 19.62 eV when given up, which is no result either. Every barrier, place, length and energy here, but the perfect crystal's, comes from structures that the learned potential relaxed and DFT didn't. Fixed settings of the search for hops, unless a run says otherwise: BFGS relaxes the defect's forms to 0.015 eV/Å or for 150 steps, whichever comes first. Each hop is first relaxed halfway along, in up to 5 of the roomiest ways past the atoms in between. Only hops that may bear on a barrier, and a few more, get a band, by one of those ways. Another way gets one only if its middle lies below that band's top, so a lower way can be missed. A band starts with 5 to 9 images between its ends, and has springs of 1 eV/Å² and the improved tangent. FIRE moves it to 0.3 eV/Å or for 25 steps, and then, with its top image climbing and looser limits for the others, to 0.04 eV/Å or for 80 steps. A band that passes a resting place is split there. A top image that hasn't settled is then moved on its own, by BFGS. A hop is given up if its ends relax to other places, if over 0.12 eV/Å is left on its top image, or if an atom jumps over 2.2 Å between images. In a larger cell BFGS relaxes each form and saddle to 0.01 eV/Å or for 110 steps, with a saddle kept from moving along its band. Any band still running 120 minutes into the search is stopped, and so is any relaxation at 180 minutes. Within one search, any second potential only recalculates the energies, with no atom moved, and its figures aren't given here."]}, "run_times": {"this_calculation": ["The learned potential PET-OMat, relaxations and nudged elastic bands for an interstitial's hops, then single points of the smaller cell in MACE-MPA-0 (97 atoms, at least 11 paths, minima and saddles relaxed again with 289 atoms): 66 min on 16 vCPUs (Intel Xeon)."]}}